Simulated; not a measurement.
{"formula": "Sc6In2CO", "space_group": "Fm-3m", "property": "electric field gradients and quadrupole couplings", "method": {"name": "r²SCAN", "program": "dft", "known_error": "In our tests on 74 crystals, 83 quadrupole couplings of various elements lay typically 10% from the measured ones, and within 25% four times in five, though small ones can be far off."}, "notes": ["The gradients are for atoms at rest. Vzz is the tensor's principal value of largest size. A coupling is the size of eQVzz/h, for the isotope's tabulated quadrupole moment Q (Stone, IAEA, INDC(NDS)-0833, 2021).", "Spin–orbit coupling is left out, which can move the gradients at and beside In. In our tests it moved some heavy elements' by next to nothing, and Bi's in Bi₂Se₃ by over half."], "structure": {"cell": {"a": 8.973}, "sites": [["Sc", "24e", 0.2485, 0, 0], ["In", "8c", 0.25, 0.25, 0.25], ["C", "4a", 0, 0, 0], ["O", "4b", 0.5, 0.5, 0.5]], "relaxed_in": "r²SCAN", "starting_structure": "a calculated one from the Alexandria database"}, "values": {"sites": {"Sc": {"Vzz_1e21_V_per_m2": -5.95, "asymmetry": 0.0, "Vzz_axis": "along ⟨100⟩ (along its bonds to C and O)", "isotope": "45Sc", "quadrupole_coupling_size_MHz": 31.7, "highest_NQR_line_MHz": 6.79}, "In": {"Vzz_1e21_V_per_m2": 0.0}, "C": {"Vzz_1e21_V_per_m2": 0.0}, "O": {"Vzz_1e21_V_per_m2": 0.0}}}, "ground_state": {"method": "r²SCAN", "program": "dft", "energy_above_hull_meV_per_atom": 0, "magnetic_order": "none"}, "notes_on_the_results": {"notes": ["Among the atoms of Sc, Vzz lies along 3 different directions."]}, "run_times": {"this_property": ["r²SCAN single point with electric field gradients, 2 runs (10 atoms): 9 s (1,024 k-points) and 31 s (13×13×13 k-mesh) on 4 vCPUs (AMD EPYC)."]}}